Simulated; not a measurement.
{"material": "amorphous Zr₀.₆Ge₀.₄O₂ on 3C-SiC", "family": "amorphous insulators on silicon, germanium and other cubic channels", "design": {"channel": "3C-SiC", "host": "Zr", "guest": "Ge", "share": 0.4, "nitrogen": 0}, "what": "one periodic stack of amorphous Zr₀.₆Ge₀.₄O₂ and 3C-SiC(001), with two interfaces", "formula": "Zr17C60Ge11O76Si70", "method": "A stack is periodic, with two abrupt interfaces on 3C-SiC(001), and has no native oxide, interlayer, hydrogen or fixed charge. Both of the channel's faces end in Si. The insulator has just enough extra anions to take the electrons of the faces' cut bonds. The insulator was melted and quenched between the faces by the learned potential PET-MAD, with every mass set to 25 u, under restraints that keep the channel whole, its back bonds free of anions, the anions apart and the film unpolarised. Then r²SCAN relaxed it for up to about eight steps at one k-point, with the channel's inner planes held, and lined up the two sides by the potentials at their atoms. The insulator's edges are medians over 6 cells of the glass alone, which PET-MAD quenched and r²SCAN relaxed. They are from PBE0 with 1/ε∞ of exact exchange, in one snapshot of PET-MAD's zero-point and 300 K vibrations. The channel's edges are HSE06's at r²SCAN's lattice, with the valence edge raised as spin–orbit coupling raises r²SCAN's. The code is our DFT code, but for the channel's lattice and spin–orbit shift and the glass's ε∞, which are VASP's.", "check_against_measurements": {"summary": "This method failed its check, against internal photoemission from one group on 12 channels and photoemission from seven groups on silicon. Between channels, a change in the insulator's conduction edge over the channel's valence edge was 0.68 eV off (root mean square), where 0.5 was allowed and predicting no change gives 0.70. A change of insulator was 0.69 eV off for electrons, against 0.64, and 0.87 for holes, against 0.92. Without silica, both were about twice as far off as predicting no change. Against internal photoemission, the conduction edges of insulators other than silica lay 0.5 eV too low on silicon, on average, and 0.5 eV too high on germanium. Barriers for holes were 0.7 eV too high on average, and Al₂O₃'s and HfO₂'s on silicon 0.9 to 2.3 eV too high. Nine of the alloy channels weren't compared, SiGe among them. The channel's gap, which the barrier for electrons subtracts, is unchecked, as are the density, the permittivity and the bonds.", "properties": {}}, "caveats": ["The potential feels no long-range field, and it sets where the ions near the interface end up, and so the interface's dipole. Melting eight pairs again in r²SCAN moved their mean barriers by up to 0.7 eV, and the standard errors leave that out.", "A stack has a gap if r²SCAN gives it over 0.3 eV at its one k-point. The others are averaged in, and the mean is unsound if they are the majority.", "By our own rule, a cell is partly crystallised if its cations' strongest Bragg peak is over half a perfect crystal's. Glassy ones have 0.15 to 0.4 of it, and some lie between.", "The hybrid's gaps of these glasses can miss those of real films by about 2 eV either way. Silica's is 9.9 eV against a measured 8.9 (Afanas'ev and Stesmans, 2000)."], "this_stack": {"electron_barrier_ev": 1.504, "hole_barrier_ev": 2.396, "r2scan_gap_at_one_k_point_ev": 2.673}, "mean_of_all_stacks": {"electron_barrier_ev": 1.628, "hole_barrier_ev": 2.273, "percent_with_a_gap": 100.0}, "partly_crystallised": false, "strongest_bragg_peak_of_the_cations": 0.279, "mean_atom_of_the_channel_faces": {"bonds_to_insulator_anions": 2.0, "bonds_to_insulator_cations": 0.0, "bonds_along_the_face": 0.0, "share_with_under_four_bonds": 0.0}, "largest_force_left_ev_angstrom": 0.074, "quench_ps": 13.8, "structure_from_learned_potential": {"lattice_angstrom": [[8.708, 4.354, 0.0], [-4.354, 8.708, 0.0], [0.0, 0.0, 31.037]], "sites_fractional": [["Si", 0.9908, 0.9989, 0.4193], ["Si", 0.2747, 0.0925, 0.4162], ["Si", 0.2029, 0.4016, 0.4158], ["Si", 0.4806, 0.4887, 0.42], ["Si", 0.4044, 0.8023, 0.4192], ["Si", 0.6983, 0.9003, 0.4206], ["Si", 0.5645, 0.1877, 0.4258], ["Si", 0.9241, 0.3095, 0.4245], ["Si", 0.8321, 0.626, 0.4263], ["Si", 0.1198, 0.7057, 0.4171], ["C", 0.2443, 0.2478, 0.3828], ["C", 0.346, 0.9474, 0.3841], ["C", 0.454, 0.6478, 0.3863], ["C", 0.5438, 0.3416, 0.3873], ["C", 0.6437, 0.0529, 0.3883], ["C", 0.7551, 0.7518, 0.3866], ["C", 0.8507, 0.4567, 0.3915], ["C", 0.9455, 0.1551, 0.3869], ["C", 0.0512, 0.8524, 0.3845], ["C", 0.1557, 0.5529, 0.3828], ["Si", 0.0944, 0.1996, 0.3496], ["Si", 0.1988, 0.8995, 0.3492], ["Si", 0.3044, 0.601, 0.3493], ["Si", 0.3979, 0.2968, 0.3498], ["Si", 0.4982, 0.0003, 0.3507], ["Si", 0.6043, 0.6981, 0.3515], ["Si", 0.6996, 0.3996, 0.3538], ["Si", 0.7953, 0.1036, 0.3522], ["Si", 0.9012, 0.8008, 0.3502], ["Si", 0.9997, 0.5021, 0.3511], ["C", 0.15, 0.05, 0.3156], ["C", 0.45, 0.15, 0.3156], ["C", 0.35, 0.45, 0.3156], ["C", 0.65, 0.55, 0.3156], ["C", 0.55, 0.85, 0.3156], ["C", 0.85, 0.95, 0.3156], ["C", 0.75, 0.25, 0.3156], ["C", 0.05, 0.35, 0.3156], ["C", 0.95, 0.65, 0.3156], ["C", 0.25, 0.75, 0.3156], ["Si", 0.0, 0.0, 0.2806], ["Si", 0.3, 0.1, 0.2806], ["Si", 0.2, 0.4, 0.2806], ["Si", 0.5, 0.5, 0.2806], ["Si", 0.4, 0.8, 0.2806], ["Si", 0.7, 0.9, 0.2806], ["Si", 0.6, 0.2, 0.2806], ["Si", 0.9, 0.3, 0.2806], ["Si", 0.8, 0.6, 0.2806], ["Si", 0.1, 0.7, 0.2806], ["C", 0.25, 0.25, 0.2455], ["C", 0.35, 0.95, 0.2455], ["C", 0.45, 0.65, 0.2455], ["C", 0.55, 0.35, 0.2455], ["C", 0.65, 0.05, 0.2455], ["C", 0.75, 0.75, 0.2455], ["C", 0.85, 0.45, 0.2455], ["C", 0.95, 0.15, 0.2455], ["C", 0.05, 0.85, 0.2455], ["C", 0.15, 0.55, 0.2455], ["Si", 0.1, 0.2, 0.2104], ["Si", 0.2, 0.9, 0.2104], ["Si", 0.3, 0.6, 0.2104], ["Si", 0.4, 0.3, 0.2104], ["Si", 0.5, 1.0, 0.2104], ["Si", 0.6, 0.7, 0.2104], ["Si", 0.7, 0.4, 0.2104], ["Si", 0.8, 0.1, 0.2104], ["Si", 0.9, 0.8, 0.2104], ["Si", 1.0, 0.5, 0.2104], ["C", 0.15, 0.05, 0.1754], ["C", 0.45, 0.15, 0.1754], ["C", 0.35, 0.45, 0.1754], ["C", 0.65, 0.55, 0.1754], ["C", 0.55, 0.85, 0.1754], ["C", 0.85, 0.95, 0.1754], ["C", 0.75, 0.25, 0.1754], ["C", 0.05, 0.35, 0.1754], ["C", 0.95, 0.65, 0.1754], ["C", 0.25, 0.75, 0.1754], ["Si", 0.0, 0.0, 0.1403], ["Si", 0.3, 0.1, 0.1403], ["Si", 0.2, 0.4, 0.1403], ["Si", 0.5, 0.5, 0.1403], ["Si", 0.4, 0.8, 0.1403], ["Si", 0.7, 0.9, 0.1403], ["Si", 0.6, 0.2, 0.1403], ["Si", 0.9, 0.3, 0.1403], ["Si", 0.8, 0.6, 0.1403], ["Si", 0.1, 0.7, 0.1403], ["C", 0.25, 0.25, 0.1052], ["C", 0.35, 0.95, 0.1052], ["C", 0.45, 0.65, 0.1052], ["C", 0.55, 0.35, 0.1052], ["C", 0.65, 0.05, 0.1052], ["C", 0.75, 0.75, 0.1052], ["C", 0.85, 0.45, 0.1052], ["C", 0.95, 0.15, 0.1052], ["C", 0.05, 0.85, 0.1052], ["C", 0.15, 0.55, 0.1052], ["Si", 0.0956, 0.198, 0.0684], ["Si", 0.1979, 0.9009, 0.0705], ["Si", 0.3012, 0.6001, 0.0706], ["Si", 0.4034, 0.3017, 0.0688], ["Si", 0.4998, 0.0033, 0.0709], ["Si", 0.5975, 0.7047, 0.072], ["Si", 0.6955, 0.4017, 0.0685], ["Si", 0.8029, 0.1021, 0.0676], ["Si", 0.9025, 0.8016, 0.0712], ["Si", 0.999, 0.4983, 0.0708], ["C", 0.1461, 0.0465, 0.0329], ["C", 0.4518, 0.1501, 0.0338], ["C", 0.3541, 0.453, 0.0328], ["C", 0.6442, 0.5601, 0.0366], ["C", 0.549, 0.8541, 0.0372], ["C", 0.8583, 0.9478, 0.0339], ["C", 0.7453, 0.2538, 0.0292], ["C", 0.0445, 0.3499, 0.0331], ["C", 0.9511, 0.6507, 0.0381], ["C", 0.2498, 0.7504, 0.0372], ["Si", 0.0109, 0.9685, 0.9939], ["Si", 0.2975, 0.103, 0.0009], ["Si", 0.1998, 0.3973, 0.0008], ["Si", 0.4951, 0.5389, 0.9988], ["Si", 0.3937, 0.8173, 0.0034], ["Si", 0.7041, 0.8919, 0.0037], ["Si", 0.601, 0.1705, 0.9944], ["Si", 0.8874, 0.3355, 0.995], ["Si", 0.7956, 0.6175, 0.005], ["Si", 0.1046, 0.6839, 0.0036], ["O", 0.9914, 0.0397, 0.9482], ["O", 0.7228, 0.645, 0.8337], ["Zr", 0.12, 0.3667, 0.6782], ["O", 0.7621, 0.6737, 0.4727], ["O", 0.8383, 0.7736, 0.7532], ["O", 0.9749, 0.069, 0.7828], ["O", 0.7486, 0.7532, 0.977], ["O", 0.6542, 0.0042, 0.7951], ["Zr", 0.7613, 0.821, 0.8074], ["O", 0.243, 0.5195, 0.5641], ["O", 0.6157, 0.5074, 0.6196], ["O", 0.5378, 0.2141, 0.9478], ["O", 0.3407, 0.978, 0.5133], ["O", 0.4586, 0.5095, 0.7905], ["O", 0.8439, 0.3851, 0.7986], ["O", 0.9509, 0.6972, 0.5665], ["O", 0.2816, 0.2522, 0.5122], ["O", 0.5622, 0.4728, 0.9566], ["O", 0.1244, 0.07, 0.8631], ["O", 0.0911, 0.7661, 0.6543], ["O", 0.0601, 0.816, 0.9757], ["O", 0.308, 0.4356, 0.7087], ["O", 0.0546, 0.3231, 0.8577], ["Zr", 0.958, 0.1697, 0.8975], ["Ge", 0.6982, 0.5369, 0.6672], ["O", 0.7328, 0.901, 0.5481], ["O", 0.1521, 0.5921, 0.8088], ["O", 0.5619, 0.5692, 0.7042], ["O", 0.2294, 0.8903, 0.8003], ["O", 0.8155, 0.6677, 0.6688], ["Zr", 0.4337, 0.1646, 0.6311], ["O", 0.519, 0.6269, 0.5351], ["O", 0.7403, 0.1895, 0.552], ["Ge", 0.5149, 0.3595, 0.9164], ["O", 0.3182, 0.7117, 0.726], ["O", 0.3473, 0.6144, 0.636], ["O", 0.5268, 0.2539, 0.6894], ["O", 0.1358, 0.0479, 0.4434], ["Ge", 0.706, 0.2249, 0.684], ["O", 0.3357, 0.4483, 0.4435], ["O", 0.1935, 0.8439, 0.5851], ["O", 0.7882, 0.3837, 0.6814], ["O", 0.0632, 0.2734, 0.7387], ["O", 0.0718, 0.3598, 0.4443], ["Zr", 0.1171, 0.6454, 0.6002], ["O", 0.488, 0.7943, 0.808], ["Zr", 0.0549, 0.4248, 0.7904], ["O", 0.0356, 0.9424, 0.7064], ["O", 0.9408, 0.8585, 0.8373], ["O", 0.8459, 0.9506, 0.4441], ["O", 0.9047, 0.2787, 0.9472], ["O", 0.4057, 0.1156, 0.8482], ["Ge", 0.1923, 0.965, 0.5426], ["O", 0.0371, 0.1679, 0.6668], ["O", 0.0396, 0.5341, 0.7275], ["O", 0.8044, 0.1396, 0.7243], ["O", 0.3138, 0.0235, 0.6546], ["Ge", 0.0754, 0.9603, 0.8204], ["O", 0.0462, 0.4836, 0.6336], ["O", 0.3473, 0.958, 0.9763], ["O", 0.6095, 0.1985, 0.4759], ["O", 0.2528, 0.3268, 0.7966], ["O", 0.8069, 0.1358, 0.8583], ["Zr", 0.2539, 0.2531, 0.8563], ["O", 0.4084, 0.1366, 0.4438], ["Zr", 0.4192, 0.3114, 0.7522], ["O", 0.0287, 0.9374, 0.5189], ["O", 0.2678, 0.3037, 0.6334], ["Ge", 0.3873, 0.5933, 0.6902], ["Ge", 0.9933, 0.1104, 0.7226], ["O", 0.2458, 0.2492, 0.9758], ["Zr", 0.6488, 0.4688, 0.8176], ["O", 0.5256, 0.0541, 0.5794], ["Ge", 0.7188, 0.0458, 0.5851], ["Zr", 0.1204, 0.9756, 0.6403], ["Zr", 0.437, 0.9955, 0.8002], ["Ge", 0.838, 0.3081, 0.5239], ["O", 0.663, 0.0249, 0.9758], ["O", 0.6062, 0.2844, 0.7796], ["O", 0.1518, 0.5429, 0.9767], ["Zr", 0.1895, 0.3105, 0.5645], ["O", 0.6229, 0.379, 0.8727], ["O", 0.8463, 0.2717, 0.4683], ["O", 0.3806, 0.115, 0.7521], ["O", 0.9046, 0.9798, 0.6029], ["O", 0.549, 0.852, 0.4443], ["Ge", 0.6526, 0.5723, 0.5033], ["Zr", 0.4577, 0.1526, 0.5197], ["O", 0.6754, 0.1184, 0.639], ["O", 0.5905, 0.4878, 0.4578], ["Zr", 0.3277, 0.6786, 0.7893], ["O", 0.178, 0.1014, 0.5816], ["O", 0.9984, 0.3258, 0.5458], ["Zr", 0.9701, 0.7164, 0.7067], ["O", 0.3486, 0.3761, 0.8975], ["O", 0.7439, 0.4565, 0.5341], ["O", 0.4371, 0.6818, 0.9762], ["Ge", 0.9083, 0.8659, 0.5561], ["O", 0.8429, 0.488, 0.9776], ["Zr", 0.449, 0.5136, 0.5837], ["O", 0.2601, 0.7528, 0.4439], ["O", 0.9886, 0.6559, 0.4447], ["O", 0.4452, 0.3054, 0.5734], ["Zr", 0.7792, 0.1738, 0.7969]]}, "structure_after_r2scan": {"lattice_angstrom": [[8.708, 4.354, 0.0], [-4.354, 8.708, 0.0], [0.0, 0.0, 31.037]], "sites_fractional": [["Si", 0.9928, 0.9982, 0.419], ["Si", 0.2765, 0.0925, 0.4162], ["Si", 0.2023, 0.4012, 0.4156], ["Si", 0.4806, 0.4869, 0.4212], ["Si", 0.4052, 0.8014, 0.4192], ["Si", 0.7001, 0.8998, 0.4202], ["Si", 0.5679, 0.1853, 0.4255], ["Si", 0.9252, 0.3068, 0.4243], ["Si", 0.8337, 0.6235, 0.426], ["Si", 0.1201, 0.7053, 0.417], ["C", 0.2452, 0.2475, 0.3829], ["C", 0.3469, 0.9469, 0.3842], ["C", 0.4551, 0.6462, 0.387], ["C", 0.5451, 0.3413, 0.3881], ["C", 0.6451, 0.052, 0.388], ["C", 0.7557, 0.7503, 0.3869], ["C", 0.8507, 0.4551, 0.3919], ["C", 0.9468, 0.1542, 0.3868], ["C", 0.0521, 0.8519, 0.3845], ["C", 0.1557, 0.5527, 0.3828], ["Si", 0.0955, 0.1996, 0.3496], ["Si", 0.1994, 0.8995, 0.3493], ["Si", 0.3047, 0.6006, 0.3496], ["Si", 0.3988, 0.2969, 0.3501], ["Si", 0.4985, 0.0002, 0.3507], ["Si", 0.6045, 0.6976, 0.3518], ["Si", 0.6998, 0.3994, 0.3539], ["Si", 0.7964, 0.1031, 0.352], ["Si", 0.9017, 0.8005, 0.3503], ["Si", 0.9999, 0.5019, 0.3512], ["C", 0.15, 0.05, 0.3156], ["C", 0.45, 0.15, 0.3156], ["C", 0.35, 0.45, 0.3156], ["C", 0.65, 0.55, 0.3156], ["C", 0.55, 0.85, 0.3156], ["C", 0.85, 0.95, 0.3156], ["C", 0.75, 0.25, 0.3156], ["C", 0.05, 0.35, 0.3156], ["C", 0.95, 0.65, 0.3156], ["C", 0.25, 0.75, 0.3156], ["Si", 0.0, 0.0, 0.2806], ["Si", 0.3, 0.1, 0.2806], ["Si", 0.2, 0.4, 0.2806], ["Si", 0.5, 0.5, 0.2806], ["Si", 0.4, 0.8, 0.2806], ["Si", 0.7, 0.9, 0.2806], ["Si", 0.6, 0.2, 0.2806], ["Si", 0.9, 0.3, 0.2806], ["Si", 0.8, 0.6, 0.2806], ["Si", 0.1, 0.7, 0.2806], ["C", 0.25, 0.25, 0.2455], ["C", 0.35, 0.95, 0.2455], ["C", 0.45, 0.65, 0.2455], ["C", 0.55, 0.35, 0.2455], ["C", 0.65, 0.05, 0.2455], ["C", 0.75, 0.75, 0.2455], ["C", 0.85, 0.45, 0.2455], ["C", 0.95, 0.15, 0.2455], ["C", 0.05, 0.85, 0.2455], ["C", 0.15, 0.55, 0.2455], ["Si", 0.1, 0.2, 0.2104], ["Si", 0.2, 0.9, 0.2104], ["Si", 0.3, 0.6, 0.2104], ["Si", 0.4, 0.3, 0.2104], ["Si", 0.5, 1.0, 0.2104], ["Si", 0.6, 0.7, 0.2104], ["Si", 0.7, 0.4, 0.2104], ["Si", 0.8, 0.1, 0.2104], ["Si", 0.9, 0.8, 0.2104], ["Si", 1.0, 0.5, 0.2104], ["C", 0.15, 0.05, 0.1754], ["C", 0.45, 0.15, 0.1754], ["C", 0.35, 0.45, 0.1754], ["C", 0.65, 0.55, 0.1754], ["C", 0.55, 0.85, 0.1754], ["C", 0.85, 0.95, 0.1754], ["C", 0.75, 0.25, 0.1754], ["C", 0.05, 0.35, 0.1754], ["C", 0.95, 0.65, 0.1754], ["C", 0.25, 0.75, 0.1754], ["Si", 0.0, 0.0, 0.1403], ["Si", 0.3, 0.1, 0.1403], ["Si", 0.2, 0.4, 0.1403], ["Si", 0.5, 0.5, 0.1403], ["Si", 0.4, 0.8, 0.1403], ["Si", 0.7, 0.9, 0.1403], ["Si", 0.6, 0.2, 0.1403], ["Si", 0.9, 0.3, 0.1403], ["Si", 0.8, 0.6, 0.1403], ["Si", 0.1, 0.7, 0.1403], ["C", 0.25, 0.25, 0.1052], ["C", 0.35, 0.95, 0.1052], ["C", 0.45, 0.65, 0.1052], ["C", 0.55, 0.35, 0.1052], ["C", 0.65, 0.05, 0.1052], ["C", 0.75, 0.75, 0.1052], ["C", 0.85, 0.45, 0.1052], ["C", 0.95, 0.15, 0.1052], ["C", 0.05, 0.85, 0.1052], ["C", 0.15, 0.55, 0.1052], ["Si", 0.0961, 0.1977, 0.0685], ["Si", 0.1985, 0.8999, 0.0707], ["Si", 0.3019, 0.5996, 0.0705], ["Si", 0.4036, 0.3011, 0.0689], ["Si", 0.5001, 0.0019, 0.0711], ["Si", 0.5977, 0.7031, 0.0717], ["Si", 0.6961, 0.401, 0.0685], ["Si", 0.8032, 0.101, 0.0678], ["Si", 0.9031, 0.8002, 0.0711], ["Si", 0.9989, 0.4973, 0.0705], ["C", 0.1476, 0.0458, 0.0337], ["C", 0.4522, 0.1487, 0.0345], ["C", 0.355, 0.452, 0.0327], ["C", 0.6445, 0.5581, 0.036], ["C", 0.5496, 0.8529, 0.0373], ["C", 0.8591, 0.9467, 0.0341], ["C", 0.7459, 0.2524, 0.0296], ["C", 0.0443, 0.3481, 0.0327], ["C", 0.9512, 0.6491, 0.0379], ["C", 0.2501, 0.7498, 0.0372], ["Si", 0.0142, 0.967, 0.9956], ["Si", 0.2986, 0.1019, 0.0016], ["Si", 0.2004, 0.3965, 0.0012], ["Si", 0.4954, 0.5377, 0.9982], ["Si", 0.3942, 0.8163, 0.0038], ["Si", 0.7051, 0.8902, 0.0041], ["Si", 0.6023, 0.1682, 0.9962], ["Si", 0.8868, 0.3313, 0.9947], ["Si", 0.7967, 0.6147, 0.0046], ["Si", 0.1051, 0.683, 0.0038], ["O", 0.0049, 0.0408, 0.9498], ["O", 0.7432, 0.6048, 0.8318], ["Zr", 0.1347, 0.3305, 0.679], ["O", 0.7636, 0.6617, 0.4732], ["O", 0.8712, 0.7366, 0.7549], ["O", 0.9915, 0.025, 0.784], ["O", 0.7496, 0.7517, 0.9773], ["O", 0.6733, 0.9585, 0.7975], ["Zr", 0.7912, 0.7821, 0.8092], ["O", 0.2617, 0.4916, 0.5667], ["O", 0.6328, 0.4497, 0.6228], ["O", 0.5369, 0.2131, 0.9503], ["O", 0.3536, 0.9537, 0.5122], ["O", 0.4754, 0.4655, 0.7917], ["O", 0.8609, 0.3414, 0.7985], ["O", 0.9607, 0.6682, 0.5646], ["O", 0.2873, 0.2277, 0.5131], ["O", 0.5581, 0.4769, 0.954], ["O", 0.134, 0.0431, 0.8655], ["O", 0.1069, 0.7307, 0.653], ["O", 0.06, 0.8151, 0.9761], ["O", 0.3265, 0.3926, 0.71], ["O", 0.0721, 0.2978, 0.8579], ["Zr", 0.9657, 0.1599, 0.8991], ["Ge", 0.7183, 0.4893, 0.6693], ["O", 0.7491, 0.8792, 0.5452], ["O", 0.166, 0.5526, 0.8093], ["O", 0.5854, 0.5189, 0.7077], ["O", 0.2466, 0.854, 0.8048], ["O", 0.8329, 0.6231, 0.6705], ["Zr", 0.4524, 0.1329, 0.6304], ["O", 0.5406, 0.6136, 0.5421], ["O", 0.764, 0.169, 0.5532], ["Ge", 0.5245, 0.352, 0.9165], ["O", 0.3447, 0.6688, 0.7294], ["O", 0.3771, 0.5797, 0.6396], ["O", 0.5457, 0.2092, 0.6911], ["O", 0.1376, 0.0474, 0.4433], ["Ge", 0.7246, 0.1803, 0.6846], ["O", 0.3339, 0.4467, 0.4436], ["O", 0.2072, 0.8111, 0.5837], ["O", 0.8108, 0.3378, 0.6836], ["O", 0.0789, 0.2331, 0.7396], ["O", 0.0718, 0.3594, 0.4442], ["Zr", 0.1244, 0.6139, 0.5984], ["O", 0.498, 0.7527, 0.8137], ["Zr", 0.0719, 0.3848, 0.7915], ["O", 0.0601, 0.9038, 0.7064], ["O", 0.9633, 0.8192, 0.8415], ["O", 0.8479, 0.9493, 0.4437], ["O", 0.8972, 0.2711, 0.9464], ["O", 0.4218, 0.0805, 0.851], ["Ge", 0.207, 0.9351, 0.5418], ["O", 0.0554, 0.1293, 0.6675], ["O", 0.0614, 0.4945, 0.727], ["O", 0.8224, 0.0922, 0.7244], ["O", 0.3333, 0.9889, 0.6528], ["Ge", 0.0938, 0.9256, 0.8242], ["O", 0.0659, 0.4487, 0.6335], ["O", 0.3477, 0.9572, 0.9769], ["O", 0.6161, 0.1864, 0.4759], ["O", 0.2677, 0.284, 0.7975], ["O", 0.8236, 0.1037, 0.8584], ["Zr", 0.2714, 0.2182, 0.8578], ["O", 0.4114, 0.1349, 0.4439], ["Zr", 0.4363, 0.2667, 0.7535], ["O", 0.0453, 0.9069, 0.5174], ["O", 0.2833, 0.2678, 0.6346], ["Ge", 0.411, 0.5494, 0.6935], ["Ge", 0.0128, 0.0691, 0.7236], ["O", 0.2472, 0.2482, 0.9762], ["Zr", 0.668, 0.4281, 0.8175], ["O", 0.543, 0.0304, 0.5774], ["Ge", 0.7348, 0.0204, 0.5829], ["Zr", 0.1392, 0.9418, 0.6399], ["Zr", 0.4552, 0.9537, 0.8045], ["Ge", 0.8515, 0.2933, 0.5243], ["O", 0.6644, 0.0237, 0.9764], ["O", 0.6228, 0.2406, 0.7812], ["O", 0.1525, 0.542, 0.977], ["Zr", 0.202, 0.2838, 0.5662], ["O", 0.6425, 0.3545, 0.8748], ["O", 0.8523, 0.263, 0.4687], ["O", 0.3986, 0.0706, 0.7554], ["O", 0.921, 0.9485, 0.6014], ["O", 0.5508, 0.8515, 0.444], ["Ge", 0.6609, 0.5592, 0.5051], ["Zr", 0.4657, 0.1311, 0.5179], ["O", 0.6919, 0.0815, 0.6382], ["O", 0.5809, 0.4804, 0.4618], ["Zr", 0.3461, 0.635, 0.7926], ["O", 0.1909, 0.0705, 0.5809], ["O", 0.012, 0.3134, 0.5467], ["Zr", 0.9919, 0.6766, 0.7065], ["O", 0.3632, 0.3587, 0.8933], ["O", 0.7513, 0.438, 0.5346], ["O", 0.4371, 0.6816, 0.9764], ["Ge", 0.9227, 0.8388, 0.554], ["O", 0.8432, 0.4843, 0.9771], ["Zr", 0.4684, 0.4848, 0.5861], ["O", 0.2606, 0.7519, 0.4437], ["O", 0.9889, 0.657, 0.4448], ["O", 0.4544, 0.2773, 0.5734], ["Zr", 0.7965, 0.1307, 0.797]]}, "definitions": "The barrier for holes is the channel's valence edge less the insulator's, and that for electrons is the insulator's conduction edge less the channel's. By our own rule, the glass's valence edge passes over one filled level for every 20 anions, which in oxides usually puts it 0.2 to 0.7 eV under the highest, and with nitrogen can put it further. Its conduction edge passes over up to as many empty levels that are spread over fewer than ten atoms.", "run_times": ["r²SCAN and HSE06 on the channel's crystal in our DFT code (8 atoms): 9 s on 16 vCPUs (AMD EPYC).", "melt, quench and vibrations of the glass with PET-MAD, 6 runs (105 atoms): 1,960 to 2,184 s each on 4 vCPUs (AMD EPYC).", "r²SCAN relaxation of the glass in our DFT code, 6 runs (105 atoms): 187 to 581 s each on 16 vCPUs (AMD EPYC, Intel Xeon).", "levels of the glass in our DFT code, once with HSE06 and twice with dielectric-dependent PBE0, 6 runs (105 atoms): 316 to 490 s each on 16 vCPUs (AMD EPYC).", "melt and quench of the insulator on the channel with PET-MAD, 10 runs (234 atoms): 622 to 1,656 s each on 16 vCPUs (AMD EPYC, Intel Xeon).", "r²SCAN relaxation of the stack in our DFT code, 10 runs (234 atoms): 103 to 192 s each on 16 vCPUs (AMD EPYC)."]}